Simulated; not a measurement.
{"title": "Selective deposition: the packing of a layer of HexSH [hexanethiol] on amorphous SiO₂ with 4.1 OH per nm²", "series": [{"series": "Selective deposition: a layer of HexSH [hexanethiol] on each surface", "what_changes": "the surface"}, {"series": "Selective deposition: a layer of each inhibitor on amorphous SiO₂ with 4.1 OH per nm²", "what_changes": "the inhibitor"}], "layer": "a layer of C₆H₁₃S from HexSH, held by S–Si bonds, in place of some of the face's OH", "equation": "HexSH + OH* → C₆H₁₃S* + H₂O", "notation": "A star marks what is bound to the surface.", "method": {"slab": "The slab was cut from a glass that the learned potential PET-MAD-S 1.6 quenched from the melt, and that r²SCAN+rVV10 relaxed to zero stress. Its lower part is held, and the cut bonds there are capped with H or OH. That potential chose which silanols to condense, and annealed the top, and r²SCAN+rVV10 then chose among several forms. For this record DFT relaxed all but the 34 held atoms of the slab's 101 (Si₂₉H₁₂O₆₀), in a periodic cell of 12.05 by 12.04 Å at 91° (1.45 nm²) that is 32.5 Å high.", "dft": "Plane-wave PAW DFT, with a cutoff of 540 eV (around which the plane waves fade out), the Γ point alone, Gaussian smearing of 0.01 eV and a dipole correction. Each gas is one molecule in a box, at the same cutoff. Structures were converged on r²SCAN+rVV10's own forces, nearly always to 0.04 eV/Å, and to 0.1 unless a doubt says otherwise, by our optimiser, in which a learned potential only chooses the next point. Each energy is then a single point with a search for lower electronic states, magnetic ones included. The values in HSE06-D3(BJ), optB88-vdW, rev-vdW-DF2 and ωB97M-V are such single points on r²SCAN+rVV10's structures, and not those methods' own minima or saddles.", "form": "Its form is the product of a first reaction on the clean face: condensation of its S–H with the face's O–H group.", "search": "Molecules were added one at a time, from 477 starts in all, which the potential PET-MAD (PET-MAD-S 1.6, learned from r²SCAN without spin), with D3(BJ) added, relaxed and ranked. In that search each took the lowest site that was left, and the earlier ones kept theirs, though DFT may have preferred other sites at each coverage. The best were also annealed from 450 K with a second learned potential. At each listed coverage DFT took a few steps from the best few of each search, and relaxed the lowest. A lower packing may exist."}, "known_errors": ["This method's transition states missed our check against measurements: r²SCAN+rVV10 put 18 of 19, mostly of small molecules on silicon and metals, lower against the gas than experiments do, and was off by 0.38 eV on average (76% of their mean size, or 3.7 decades in a rate at 250 °C), and rev-vdW-DF2 by 0.30 eV (59%). A second check judged r²SCAN+rVV10's mean errors by pass marks that we fixed beforehand. Its measurements are mostly of small molecules, and its desorptions mostly of weakly bound ones, near 200 K. The 55 free-energy barriers to desorption from metals were 22% off, mostly too high, which passes, but is no better than guessing one value for all (rev-vdW-DF2 was 30% off, mostly too low, and misses). Without Au and Ag r²SCAN+rVV10's error is 32%, which would miss. The 31 on bare oxides and graphite were 18% off, which passes (rev-vdW-DF2 was 29% off, and misses). The 20 prefactors of desorption were 1.5 decades off, mostly too high, which only just passes, but is no better than guessing one value for all. The 16 free-energy barriers to a first reaction on metals were 26% off, mostly too low, which misses (rev-vdW-DF2 was 26% off, mostly too low, and misses). The 14 free-energy barriers to a layer's decomposition on metals were 51% off, mostly too high, which misses, and is no better than guessing one value for all (rev-vdW-DF2 was 50% off, and misses). The worst was four times too high, in a perfect layer that left its fragments no free site, and 3 more layers gave no value. The 10 chances that a precursor reacts at a collision were 4.2 decades off, too high in 8, which misses, and is no better than guessing one value for all (rev-vdW-DF2 was 4.0 decades off, too high in 8, and misses). About half of those references are our estimates from the dose that saturates a face, whereas the calculation is for its best site. The 12 chances that H₂ or CH₄ reacts at a collision with a metal were 1.6 decades off, too high in 12, which passes (rev-vdW-DF2 was 1.0 decades off, too high in 10, and passes). The 43 full layers' densities were 27% off, which misses. On metals the outcome was right for 42 of 43 molecules that react on heating, and 18 of 27 that leave whole, which misses. Another 5 of its slowest cases hadn't ended. No rate was checked for a precursor of Mo, Ru or Hf, on a native oxide, or for any precursor on a layer.", "Of 30 random early layers that were searched again, twice as hard and from another seed, 28 (nine on conductors) were compared in r²SCAN+rVV10, as the other two had since been given another form. The full layer's count changed in 10 (36%), by one molecule in seven and by two in three, so its density is rough. At the same coverage the mean energy of adding moved by 0.05 eV on average (4% of its mean size), either way. The first molecule's moved by over 0.1 eV in five, and by 0.69 eV (32%) at most.", "This is one patch of 1.5 nm² of one glass, whose sites differ from each other and from other patches'. It has strained small rings, and hollows about 5 Å deep.", "Every molecule takes one form, that of the first on the clean face, and counts only if it lies about as close to the face as that. Later reactions, such as further bonds to the face or cross-links, are left out, as are the barriers to adding each molecule. The cell holds a whole number of molecules, so the density comes in steps of 0.69 per nm². A real layer has disorder and gaps that so small a cell can't show.", "Energies are electronic ones, extrapolated to no smearing, with no zero-point, thermal or entropy terms and no spin–orbit coupling. They hold for this slab and coverage, and the slab's size wasn't varied for this case.", "These are calculated steps on ideal slabs, and no forecast of whether or where a film grows, even where the methods agree. A rule that we built on such steps called 22 of 50 published cases of selective deposition rightly (44%), where always saying “no selectivity” gets 25.", "The SiO₂ slab isn't in its lowest form. The values here count from the slab as it was prepared, unless they say otherwise."], "coverages": {"about": "An energy of adding is the equation's, for each molecule that was added since the row before, and is negative where that is favourable. Heights are those of each molecule's top atom above the clean face's four highest heavy atoms. The hidden share and the widest opening (a circle's diameter) are of the molecules' van der Waals spheres, seen from straight above. The spacing is the mean distance to the nearest molecule's foot. Charges are Bader's, for each molecule's largest fragment. All but the energies are r²SCAN+rVV10's.", "in_order": [{"molecules": 0, "per_nm2": 0.0, "protons_on_the_face": {"O–H": 6}, "dipole_e_Å": -0.49, "levels_from_the_vacuum_eV": {"highest_filled": -8.16, "lowest_empty": -1.93}}, {"molecules": 1, "per_nm2": 0.7, "energy_of_adding_eV": {"r²SCAN+rVV10": -0.01, "rev-vdW-DF2": -0.03, "optB88-vdW": -0.29, "HSE06-D3(BJ)": -0.21, "ωB97M-V": -0.08}, "bonds_to_the_face": {"S–Si": {"for_each_molecule": 1.0, "mean_Å": 2.09}}, "heights_Å": [1.1], "spacing_Å": 12.0, "hidden_share": 0.32, "widest_opening_Å": 7.5, "charge_e": -0.68, "protons_on_the_face": {"O–H": 5}, "dipole_e_Å": -0.63, "levels_from_the_vacuum_eV": {"highest_filled": -6.76, "lowest_empty": -2.06}}, {"molecules": 2, "per_nm2": 1.4, "bonds_to_the_face": {"S–Si": {"for_each_molecule": 1.0, "mean_Å": 2.11}}, "heights_Å": [1.2, 3.8], "spacing_Å": 4.0, "hidden_share": 0.61, "widest_opening_Å": 4.0, "charge_e": -0.67, "protons_on_the_face": {"O–H": 4}, "dipole_e_Å": -0.31, "levels_from_the_vacuum_eV": {"highest_filled": -6.24, "lowest_empty": -1.63}}, {"molecules": 3, "per_nm2": 2.1, "bonds_to_the_face": {"S–Si": {"for_each_molecule": 1.0, "mean_Å": 2.11}}, "heights_Å": [1.7, 4.2, 4.3], "spacing_Å": 4.1, "hidden_share": 0.78, "widest_opening_Å": 2.9, "charge_e": -0.67, "protons_on_the_face": {"O–H": 3}, "dipole_e_Å": -0.08, "levels_from_the_vacuum_eV": {"highest_filled": -5.95, "lowest_empty": -1.36}}, {"molecules": 4, "per_nm2": 2.8, "bonds_to_the_face": {"S–Si": {"for_each_molecule": 1.0, "mean_Å": 2.11}}, "heights_Å": [3.8, 5.0, 5.5, 5.8], "spacing_Å": 3.8, "hidden_share": 0.87, "widest_opening_Å": 2.4, "charge_e": -0.69, "protons_on_the_face": {"O–H": 2}, "dipole_e_Å": 0.03, "levels_from_the_vacuum_eV": {"highest_filled": -5.83, "lowest_empty": -1.24}}, {"molecules": 5, "per_nm2": 3.4, "is": "the full layer", "bonds_to_the_face": {"S–Si": {"for_each_molecule": 1.0, "mean_Å": 2.11}}, "heights_Å": [4.9, 5.6, 5.6, 5.6, 6.6], "spacing_Å": 3.5, "hidden_share": 1.0, "widest_opening_Å": 0.2, "charge_e": -0.69, "protons_on_the_face": {"O–H": 1}, "dipole_e_Å": 0.14, "levels_from_the_vacuum_eV": {"highest_filled": -5.3, "lowest_empty": -1.08}}, {"molecules": 6, "per_nm2": 4.1, "is": "one more than the full layer", "bonds_to_the_face": {"S–Si": {"for_each_molecule": 1.0, "mean_Å": 2.11}}, "heights_Å": [5.4, 5.8, 6.0, 7.2, 7.6, 8.0], "spacing_Å": 3.3, "hidden_share": 0.99, "widest_opening_Å": 0.5, "charge_e": -0.69, "dipole_e_Å": 0.23, "levels_from_the_vacuum_eV": {"highest_filled": -5.19, "lowest_empty": -0.96}}]}, "full_layer": {"criterion": "By our own criterion the layer is full once further molecules would each gain over 0.7 eV less than the first, on average. That includes 0.2 eV, as its first molecule lies deeper than in the separate calculation on the clean face. The rest is the least limit that we use.", "molecules": 5, "per_nm2": 3.4, "count_by_each_method_among_the_listed_coverages": {"r²SCAN+rVV10": 5, "rev-vdW-DF2": 5, "optB88-vdW": 5, "HSE06-D3(BJ)": 5, "ωB97M-V": 5}}, "values": [{"quantity": "the energy of adding the first molecule", "eV": {"r²SCAN+rVV10": -0.01, "rev-vdW-DF2": -0.03, "optB88-vdW": -0.29, "HSE06-D3(BJ)": -0.21, "ωB97M-V": -0.08}, "agreement": "The slab's 5 methods with dispersion agree on the sign, and span 0.28 eV."}, {"quantity": "the mean energy of adding a molecule, up to the full layer", "eV": {"r²SCAN+rVV10": 0.26, "rev-vdW-DF2": 0.19, "optB88-vdW": 0.0, "HSE06-D3(BJ)": 0.06, "ωB97M-V": 0.15}, "agreement": "The slab's 5 methods with dispersion span 0.26 eV, or 100% of r²SCAN+rVV10's value."}], "structure": {"about": "The full layer as r²SCAN+rVV10 relaxed it, in Å, without the hydrogens on carbon. The vacuum lies along +z.", "cell_in_the_plane": [[12.05, 0.0], [-0.18, 12.04]], "molecules": ["C 8.35 -4.13 19.94; C 9.47 -3.14 19.67; C 10.42 -3.63 18.57; C 11.49 -2.62 18.16; C 10.92 -1.43 17.37; C 12.04 -0.60 16.75; S 11.55 1.07 16.18", "C 8.07 1.20 20.36; C 9.20 1.99 19.74; C 9.09 3.49 20.02; C 10.28 4.29 19.51; C 10.36 4.36 17.99; C 11.70 4.91 17.53; S 12.01 4.64 15.73", "C 1.60 6.84 20.34; C 2.92 6.42 19.70; C 2.97 6.70 18.21; C 4.27 6.26 17.55; C 4.28 6.55 16.06; C 5.43 5.92 15.29; S 7.03 6.49 15.99", "C 1.38 2.16 20.87; C 1.58 1.63 19.46; C 2.77 2.26 18.76; C 3.07 1.67 17.39; C 4.22 2.36 16.66; C 5.55 2.10 17.35; S 7.00 3.00 16.66", "C 2.68 10.47 21.54; C 3.99 10.90 20.89; C 4.28 10.16 19.59; C 5.63 10.52 18.99; C 5.81 9.97 17.57; C 7.13 10.41 16.95; S 7.37 10.00 15.17"], "atoms_of_the_face_that_they_are_bonded_to": "Si 5.92 11.29 14.38; Si 10.30 0.76 14.50; Si 8.45 5.77 14.63; Si 7.35 1.95 14.87; Si 11.33 6.43 14.82"}, "notes_on_the_results": {"doubts": ["By r²SCAN+rVV10 this form wouldn't be taken up in 100 s at 100 Pa and then stay for a second, between 100 and 300 °C, so the layer may not form.", "At 200 °C, with the inhibitor at 100 Pa and what it gives off at 0.1 Pa, this layer's free energy is about 1.2 eV a cell above that of a layer of 1 molecule, by r²SCAN+rVV10 and a lone molecule's thermal terms. So it would fill only with more of the inhibitor, or less of that gas."]}, "run_times": ["search for a layer's packing with the learned potential PET-MAD and D3(BJ), 6 runs (121 to 221 atoms): 637 to 877 s each on 32 vCPUs (AMD EPYC, Intel Xeon).", "r²SCAN+rVV10 relaxation, with the learned potential PET-MAD choosing the steps, 3 runs (101 to 173 atoms): 25 to 126 s each on 16 vCPUs (AMD EPYC).", "r²SCAN+rVV10 single point, with a search for lower electronic states, 9 runs (101 to 209 atoms): 74 to 123 s each on 16 vCPUs (AMD EPYC).", "anneals by molecular dynamics, and relaxations with a learned potential, and not DFT, 6 runs (119 to 209 atoms): 26 to 141 s each on one shared H100.", "r²SCAN+rVV10 start of a relaxation, with the learned potential PET-MAD choosing the steps, 30 runs (119 to 209 atoms): 35 to 157 s each on 16 vCPUs (AMD EPYC, Intel Xeon).", "r²SCAN+rVV10 relaxation of a molecule in the DFT code, with the learned potential PET-MAD choosing the steps, 2 runs (3 to 21 atoms): 32 to 35 s each on 8 vCPUs (AMD EPYC).", "r²SCAN+rVV10 single point of a molecule in the DFT code, with a search for lower electronic states, 2 runs (3 to 21 atoms): 31 to 49 s each on 8 vCPUs (AMD EPYC).", "search for a layer's weakest molecule with the learned potential PET-MAD and D3(BJ) (201 atoms): 258 s on 16 vCPUs (AMD EPYC).", "rev-vdW-DF2 single point, with a search for lower electronic states, 8 runs (101 to 209 atoms): 50 to 91 s each on 16 vCPUs (AMD EPYC).", "optB88-vdW single point, with a search for lower electronic states, 8 runs (101 to 209 atoms): 46 to 88 s each on 16 vCPUs (AMD EPYC).", "HSE06-D3(BJ) single point, with a search for lower electronic states, 3 runs (101 to 209 atoms): 12 to 15 s each on one H200.", "ωB97M-V single point, with a search for lower electronic states, 5 runs (101 to 191 atoms): 27 to 40 s each on one H100.", "HSE06-D3(BJ) single point, with a search for lower electronic states, 5 runs (119 to 191 atoms): 15 to 19 s each on one H100.", "ωB97M-V single point, with a search for lower electronic states, 3 runs (119 to 209 atoms): 31 to 35 s each on one H200.", "rev-vdW-DF2 single point of a molecule in the DFT code, with a search for lower electronic states, 2 runs (3 to 21 atoms): 21 to 49 s each on 8 vCPUs (AMD EPYC).", "optB88-vdW single point of a molecule in the DFT code, with a search for lower electronic states, 2 runs (3 to 21 atoms): 15 to 48 s each on 8 vCPUs (AMD EPYC, Intel Xeon).", "HSE06-D3(BJ) single point of a molecule in the DFT code, with a search for lower electronic states (21 atoms): 10 s on one H200.", "ωB97M-V single point of a molecule in the DFT code, with a search for lower electronic states (21 atoms): 12 s on one H200.", "HSE06-D3(BJ) single point of a molecule in the DFT code, with a search for lower electronic states (3 atoms): 18 s on 8 vCPUs (AMD EPYC).", "ωB97M-V single point of a molecule in the DFT code, with a search for lower electronic states (3 atoms): 49 s on 8 vCPUs (AMD EPYC)."]}